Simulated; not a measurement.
{"formula": "Bi6WO12", "space_group": "R-3", "property": "orbital make-up of the electronic states", "method": {"name": "r²SCAN, with Löwdin's projections of the states", "program": "our DFT code", "known_error": "In our tests on 61 crystals, our DFT code and VASP agreed within 0.05 eV on a centre and 1 point on a share nine times in ten, but another choice of orbitals often changes a share by 10 to 60% of itself, and typically moves a centre by 0.1 eV, or by 0.3 for an early metal's d and 0.7 for a metal's p."}, "notes": ["Our DFT code projects the states on free atoms' orbitals, made orthogonal by Löwdin's method, and our own script averages over energy, so counts and shares are approximate.", "A shell's centre is the mean energy of the middle 80% of its filled states, over all its element's atoms, and its marks are the means around their 10% and 90% points. Its count includes its share of the bonds, so a formally empty shell has one too.", "What a shell has below the lowest energy that is counted, as in the 2s bands of N, O and F, is left out, so its count can be short.", "Energies are from the valence-band top, and states are counted down to −12 eV, or −17 for Bi 6s. A shell may have gaps between its marks, so its centre is a mean and needn't be a level. Weight in a distant band can pull a mark far out, and the centre too.", "The shares of the highest filled and the lowest empty state are means over any states that are degenerate with them. Those within 0.3 eV can differ, since a flatter band nearby can outweigh that state.", "The rest of the states lies in shells that aren't named, such as most elements' outer s, or in no orbital, as between the atoms. Most metals' empty p shells aren't projected on, so their neighbours' counts and shares take in part of that weight.", "These states are calculated without spin–orbit coupling, which would split Bi 6p and W 5d.", "The remaining notes are on the crystal's structure and ground state.", "With spin–orbit coupling a gap in r²SCAN is usually too narrow, so it needn't be nearer the real one than the gap without."], "structure": {"cell": {"a": 10.446, "c": 9.353}, "sites": [["Bi", "18f", 0.0466, 0.2374, 0.6599], ["W", "3a", 0, 0, 0], ["O", "18f", 0.041, 0.1686, 0.8835], ["O", "18f", 0.0394, 0.1994, 0.3861]], "relaxed_in": "r²SCAN", "starting_structure": "a calculated one from the Alexandria database"}, "values": {"filled_shells": {"Bi 6s": {"electrons_per_atom": 1.7, "centre_eV": -8.1, "lower_mark_eV": -10.1, "upper_mark_eV": -0.9}, "Bi 6p": {"electrons_per_atom": 1.3, "centre_eV": -3.61, "lower_mark_eV": -5.3, "upper_mark_eV": -1.2}, "W 5d": {"electrons_per_atom": 3.1, "centre_eV": -4.45, "lower_mark_eV": -5.8, "upper_mark_eV": -2.1}, "O 2p": {"electrons_per_atom": 5.0, "centre_eV": -2.6, "lower_mark_eV": -5.7, "upper_mark_eV": -0.8}}, "shares_within_0.3_eV_of_the_valence_band_top_percent": {"O 2p": 75, "Bi 6s": 16, "Bi 6p": 7, "the rest": 2}, "shares_within_0.3_eV_of_the_conduction_band_bottom_percent": {"W 5d": 47, "Bi 6p": 28, "O 2p": 17, "Bi 6s": 1, "the rest": 6}, "shares_of_the_highest_filled_state_percent": {"O 2p": 76, "Bi 6s": 17, "Bi 6p": 6, "the rest": 2}, "shares_of_the_lowest_empty_state_percent": {"W 5d": 51, "Bi 6p": 29, "O 2p": 13, "Bi 6s": 1, "the rest": 6}}, "ground_state": {"method": "r²SCAN", "program": "our DFT code", "energy_above_hull_meV_per_atom": 13, "magnetic_order": "none"}, "notes_on_the_results": {"notes": ["The remaining notes are on the crystal's structure and ground state.", "Without spin–orbit coupling, a wide gap in r²SCAN of an oxide of Bi is typically within about 10% of the measured edge of absorption."]}, "run_times": {"this_property": ["Our DFT code, r²SCAN single point with density of states (19 atoms, 4×4×4 k-mesh, 9×9×9 k-mesh for the density of states): 43 s on 16 vCPUs (AMD EPYC)."]}}